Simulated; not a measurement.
{"formula": "CaLaAsS", "space_group": "R3m", "property": "infrared spectrum", "method": {"name": "r²SCAN+rVV10, from the harmonic vibrations at Γ and the Born charges, with the response to a field in r²SCAN", "program": "dft", "known_error": "In our tests of r²SCAN on 200 measured infrared and Raman lines of 41 crystals, half of the frequencies were within 1.6% and nine in ten within 7%, soft ones worst, but no intensity was compared with a measurement."}, "notes": ["By symmetry, the optical modes are 3A1 + 3E, seen in both Raman and infrared spectra.", "Only a few kinds of bond are examined in naming a mode's motion, so it may also stretch others.", "The lines are at their harmonic, transverse frequencies. Stability away from Γ wasn't calculated. Intensities are areas, averaged over directions and for a mole of the formula as it's written. A relative one has the largest as 100. Brackets give the direction of the field that is absorbed. Only the main shares of the kinetic energy are given."], "caution": "The crystal's structure or ground state is in some doubt; see the notes after the results.", "values": {"infrared_active_lines": 6, "strongest_line_cm-1": 181, "its_intensity_km_per_mol": 1081, "total_intensity_km_per_mol": 2053, "highest_polar_longitudinal_frequency_cm-1": 281, "lines": [{"frequency_cm-1": 119, "symmetry": "E (⊥ c)", "relative_intensity": 23, "raman_active": true, "kinetic_energy": "La 49%, Ca 31%", "motion": "stretches La–As"}, {"frequency_cm-1": 165, "symmetry": "E (⊥ c)", "relative_intensity": 8, "raman_active": true, "kinetic_energy": "As 56%, S 30%"}, {"frequency_cm-1": 166, "symmetry": "A1 (∥ c)", "relative_intensity": 38, "raman_active": true, "kinetic_energy": "As 48%, La 36%", "motion": "stretches La–As"}, {"frequency_cm-1": 181, "symmetry": "E (⊥ c)", "relative_intensity": 100, "raman_active": true, "kinetic_energy": "S 53%, Ca 42%", "motion": "stretches Ca–S"}, {"frequency_cm-1": 217, "symmetry": "A1 (∥ c)", "relative_intensity": 15, "raman_active": true, "kinetic_energy": "S 72%, As 20%", "motion": "stretches Ca–S"}, {"frequency_cm-1": 222, "symmetry": "A1 (∥ c)", "relative_intensity": 6, "raman_active": true, "kinetic_energy": "Ca 76%"}]}, "structure": {"cell": {"a": 4.251, "c": 20.374}, "sites": [["Ca", "3a", 0, 0, 0], ["La", "3a", 0, 0, 0.4983], ["As", "3a", 0, 0, 0.7497], ["S", "3a", 0, 0, 0.2511]], "relaxed_in": "r²SCAN+rVV10", "starting_structure": "a calculated one from the Alexandria database"}, "ground_state": {"method": "r²SCAN+rVV10", "program": "dft", "energy_above_hull_meV_per_atom": 94, "magnetic_order": "none"}, "notes_on_the_results": {"notes": ["The Born charges, as means over directions and each element's atoms, are 2.43 for Ca, 3.99 for La, −3.46 for As and −2.96 for S.", "The remaining notes are on the crystal's structure and ground state.", "At its size, the gap in r²SCAN+rVV10 is typically 20 to 40% too narrow, by our tests, and can be under half the real one."]}, "run_times": {"this_property": ["r²SCAN+rVV10 finite-difference Γ-point phonons with their ground state (4 atoms, 242 k-points): 24 s on 16 vCPUs (Intel Xeon).", "r²SCAN DFPT permittivity and Born charges with their ground state (4 atoms, 242 k-points, 512-point k-mesh for the density and further k-points of its own for the field's response): 1.9 min on 4 vCPUs (Intel Xeon).", "Together these used 14 vCPU-minutes."]}}